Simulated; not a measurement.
{"material": "amorphous Al₂Ti₂O₇ on Ge", "family": "amorphous insulators on silicon, germanium and other cubic channels", "design": {"channel": "Ge", "host": "Ti", "guest": "Al", "share": 0.5, "nitrogen": 0}, "what": "one periodic stack of amorphous Al₂Ti₂O₇ and Ge(001), with two interfaces", "formula": "Al24Ti24Ge88O100", "method": "A stack is periodic, with two abrupt interfaces on Ge(001), and has no native oxide, interlayer, hydrogen or fixed charge. The insulator has just enough extra anions to take the electrons of the faces' cut bonds. The insulator was melted and quenched between the faces by the learned potential PET-MAD, with every mass set to 25 u, under restraints that keep the channel whole, its back bonds free of anions, the anions apart and the film unpolarised. Then r²SCAN relaxed it for up to about eight steps at one k-point, with the channel's inner planes held, and lined up the two sides by the potentials at their atoms. The insulator's edges are medians over 6 cells of the glass alone, which PET-MAD quenched and r²SCAN relaxed. They are from PBE0 with 1/ε∞ of exact exchange, in one snapshot of PET-MAD's zero-point and 300 K vibrations. The channel's edges are HSE06's at r²SCAN's lattice, with the valence edge raised as spin–orbit coupling raises r²SCAN's. The code is our DFT code, but for the channel's lattice and spin–orbit shift and the glass's ε∞, which are VASP's.", "check_against_measurements": {"summary": "This method failed its check, against internal photoemission from one group on 12 channels and photoemission from seven groups on silicon. Between channels, a change in the insulator's conduction edge over the channel's valence edge was 0.68 eV off (root mean square), where 0.5 was allowed and predicting no change gives 0.70. A change of insulator was 0.69 eV off for electrons, against 0.64, and 0.87 for holes, against 0.92. Without silica, both were about twice as far off as predicting no change. Against internal photoemission, the conduction edges of insulators other than silica lay 0.5 eV too low on silicon, on average, and 0.5 eV too high on germanium. Barriers for holes were 0.7 eV too high on average, and Al₂O₃'s and HfO₂'s on silicon 0.9 to 2.3 eV too high. Nine of the alloy channels weren't compared, SiGe among them. The channel's gap, which the barrier for electrons subtracts, is unchecked, as are the density, the permittivity and the bonds.", "properties": {}}, "caveats": ["The potential feels no long-range field, and it sets where the ions near the interface end up, and so the interface's dipole. Melting eight pairs again in r²SCAN moved their mean barriers by up to 0.7 eV, and the standard errors leave that out.", "A stack has a gap if r²SCAN gives it over 0.3 eV at its one k-point. The others are averaged in, and the mean is unsound if they are the majority.", "By our own rule, a cell is partly crystallised if its cations' strongest Bragg peak is over half a perfect crystal's. Glassy ones have 0.15 to 0.4 of it, and some lie between.", "The hybrid's gaps of these glasses can miss those of real films by about 2 eV either way. Silica's is 9.9 eV against a measured 8.9 (Afanas'ev and Stesmans, 2000)."], "against_photoemission": "This very pair wasn't compared. In the check's Al₂O₃ on Ge, the insulator's conduction edge over the channel's valence edge is 0.58 eV above one group's measured value, and the barrier for holes is 0.48 eV above what follows from that group's gap of the insulator. This design may miss by another amount.", "this_stack": {"electron_barrier_ev": 1.942, "hole_barrier_ev": 3.008, "r2scan_gap_at_one_k_point_ev": 0.737}, "mean_of_all_stacks": {"electron_barrier_ev": 1.716, "hole_barrier_ev": 3.236, "percent_with_a_gap": 100.0}, "partly_crystallised": false, "strongest_bragg_peak_of_the_cations": 0.267, "mean_atom_of_the_channel_faces": {"bonds_to_insulator_anions": 2.062, "bonds_to_insulator_cations": 0.125, "bonds_along_the_face": 0.0, "share_with_under_four_bonds": 0.062}, "largest_force_left_ev_angstrom": 0.123, "quench_ps": 13.8, "structure_from_learned_potential": {"lattice_angstrom": [[11.361, 0.0, 0.0], [0.0, 11.361, 0.0], [0.0, 0.0, 31.425]], "sites_fractional": [["Ge", 0.0313, 0.0202, 0.4529], ["Ge", 0.2298, 0.2466, 0.4588], ["Ge", 0.977, 0.478, 0.4451], ["Ge", 0.2711, 0.7722, 0.4511], ["Ge", 0.4966, 0.9997, 0.4355], ["Ge", 0.766, 0.2737, 0.4481], ["Ge", 0.5239, 0.5082, 0.4551], ["Ge", 0.7148, 0.741, 0.4591], ["Ge", 0.1181, 0.361, 0.4045], ["Ge", 0.3652, 0.145, 0.4058], ["Ge", 0.133, 0.8853, 0.4051], ["Ge", 0.3739, 0.6115, 0.4109], ["Ge", 0.6292, 0.3833, 0.4043], ["Ge", 0.878, 0.1219, 0.4094], ["Ge", 0.6328, 0.8673, 0.4018], ["Ge", 0.8702, 0.6412, 0.4126], ["Ge", 0.9914, 0.2422, 0.3599], ["Ge", 0.256, 0.0073, 0.3601], ["Ge", 0.0022, 0.7544, 0.3642], ["Ge", 0.2451, 0.496, 0.3634], ["Ge", 0.5019, 0.2565, 0.3618], ["Ge", 0.7557, 0.0009, 0.3619], ["Ge", 0.4941, 0.7426, 0.3622], ["Ge", 0.7564, 0.509, 0.3622], ["Ge", 0.125, 0.125, 0.3163], ["Ge", 0.375, 0.375, 0.3163], ["Ge", 0.125, 0.625, 0.3163], ["Ge", 0.375, 0.875, 0.3163], ["Ge", 0.625, 0.125, 0.3163], ["Ge", 0.875, 0.375, 0.3163], ["Ge", 0.625, 0.625, 0.3163], ["Ge", 0.875, 0.875, 0.3163], ["Ge", 0.0, 0.0, 0.2711], ["Ge", 0.25, 0.25, 0.2711], ["Ge", 0.0, 0.5, 0.2711], ["Ge", 0.25, 0.75, 0.2711], ["Ge", 0.5, 0.0, 0.2711], ["Ge", 0.75, 0.25, 0.2711], ["Ge", 0.5, 0.5, 0.2711], ["Ge", 0.75, 0.75, 0.2711], ["Ge", 0.125, 0.375, 0.226], ["Ge", 0.375, 0.125, 0.226], ["Ge", 0.125, 0.875, 0.226], ["Ge", 0.375, 0.625, 0.226], ["Ge", 0.625, 0.375, 0.226], ["Ge", 0.875, 0.125, 0.226], ["Ge", 0.625, 0.875, 0.226], ["Ge", 0.875, 0.625, 0.226], ["Ge", 0.0, 0.25, 0.1808], ["Ge", 0.25, 0.0, 0.1808], ["Ge", 0.0, 0.75, 0.1808], ["Ge", 0.25, 0.5, 0.1808], ["Ge", 0.5, 0.25, 0.1808], ["Ge", 0.75, 0.0, 0.1808], ["Ge", 0.5, 0.75, 0.1808], ["Ge", 0.75, 0.5, 0.1808], ["Ge", 0.125, 0.125, 0.1356], ["Ge", 0.375, 0.375, 0.1356], ["Ge", 0.125, 0.625, 0.1356], ["Ge", 0.375, 0.875, 0.1356], ["Ge", 0.625, 0.125, 0.1356], ["Ge", 0.875, 0.375, 0.1356], ["Ge", 0.625, 0.625, 0.1356], ["Ge", 0.875, 0.875, 0.1356], ["Ge", 0.9955, 0.0039, 0.0867], ["Ge", 0.2474, 0.2527, 0.0886], ["Ge", 0.9997, 0.5014, 0.0874], ["Ge", 0.2449, 0.7575, 0.0887], ["Ge", 0.4961, 0.0018, 0.0896], ["Ge", 0.7524, 0.2504, 0.0896], ["Ge", 0.4924, 0.507, 0.0921], ["Ge", 0.7556, 0.7504, 0.0902], ["Ge", 0.1264, 0.38, 0.0411], ["Ge", 0.368, 0.1233, 0.0428], ["Ge", 0.1242, 0.8812, 0.0397], ["Ge", 0.3741, 0.6355, 0.0457], ["Ge", 0.6215, 0.3826, 0.0511], ["Ge", 0.8755, 0.1357, 0.0397], ["Ge", 0.6302, 0.8789, 0.0492], ["Ge", 0.8805, 0.6326, 0.041], ["Ge", 0.0189, 0.246, 0.9922], ["Ge", 0.2247, 0.0292, 0.9924], ["Ge", 0.0276, 0.7345, 0.9913], ["Ge", 0.2639, 0.5056, 0.9981], ["Ge", 0.4822, 0.275, 0.0066], ["Ge", 0.7296, 0.0142, 0.0017], ["Ge", 0.5223, 0.7432, 0.0046], ["Ge", 0.7189, 0.5275, 0.006], ["O", 0.1416, 0.5773, 0.8695], ["O", 0.106, 0.6762, 0.6894], ["Al", 0.771, 0.9439, 0.9057], ["O", 0.7947, 0.9369, 0.9601], ["Al", 0.8199, 0.3459, 0.8163], ["O", 0.6951, 0.0512, 0.6651], ["O", 0.2754, 0.4028, 0.4602], ["O", 0.9175, 0.5211, 0.8995], ["O", 0.3984, 0.1218, 0.6688], ["O", 0.7733, 0.4448, 0.7726], ["O", 0.9569, 0.4318, 0.8206], ["O", 0.4218, 0.8221, 0.7674], ["Al", 0.7444, 0.7925, 0.7274], ["O", 0.4726, 0.8998, 0.6498], ["O", 0.0805, 0.7755, 0.5707], ["O", 0.0036, 0.7932, 0.9398], ["O", 0.3732, 0.6254, 0.8507], ["O", 0.1651, 0.2691, 0.6687], ["Ti", 0.1961, 0.8694, 0.5551], ["O", 0.3088, 0.5285, 0.9407], ["Ti", 0.7157, 0.7137, 0.8437], ["O", 0.5764, 0.176, 0.8819], ["O", 0.9464, 0.3847, 0.6439], ["O", 0.2294, 0.669, 0.7784], ["O", 0.2335, 0.7652, 0.901], ["O", 0.2796, 0.2699, 0.78], ["Al", 0.6282, 0.9067, 0.6657], ["Al", 0.6364, 0.1468, 0.7813], ["O", 0.894, 0.0131, 0.8816], ["O", 0.4758, 0.8132, 0.9589], ["Ti", 0.9725, 0.5619, 0.8508], ["Ti", 0.4434, 0.3158, 0.7574], ["O", 0.906, 0.2008, 0.814], ["O", 0.6159, 0.882, 0.725], ["Ti", 0.8719, 0.9887, 0.6632], ["O", 0.3708, 0.3823, 0.989], ["O", 0.5904, 0.6988, 0.888], ["Al", 0.5542, 0.8907, 0.7764], ["O", 0.7787, 0.8441, 0.6753], ["Al", 0.1286, 0.6127, 0.7407], ["O", 0.0961, 0.1791, 0.7465], ["O", 0.668, 0.029, 0.5642], ["O", 0.6911, 0.2226, 0.4929], ["Al", 0.407, 0.3947, 0.929], ["Ti", 0.8371, 0.3727, 0.9215], ["O", 0.2326, 0.9203, 0.6775], ["O", 0.5605, 0.0286, 0.806], ["Al", 0.1965, 0.1337, 0.7836], ["O", 0.9339, 0.6394, 0.6229], ["O", 0.008, 0.9968, 0.7998], ["Al", 0.6289, 0.1858, 0.9348], ["Al", 0.6757, 0.1757, 0.6993], ["O", 0.2437, 0.8534, 0.8273], ["Ti", 0.0196, 0.5474, 0.6549], ["O", 0.5212, 0.0233, 0.4905], ["O", 0.8618, 0.8752, 0.5763], ["Al", 0.51, 0.0385, 0.862], ["Ti", 0.2375, 0.6862, 0.837], ["O", 0.2738, 0.129, 0.6049], ["O", 0.8365, 0.6328, 0.8204], ["O", 0.2929, 0.0117, 0.528], ["Ti", 0.9858, 0.8577, 0.8879], ["O", 0.1391, 0.4628, 0.7296], ["O", 0.0237, 0.7636, 0.8421], ["O", 0.1337, 0.6261, 0.9728], ["O", 0.2842, 0.5038, 0.5482], ["O", 0.998, 0.6498, 0.768], ["O", 0.5196, 0.288, 0.9512], ["Al", 0.8513, 0.3795, 0.6906], ["O", 0.3979, 0.8745, 0.4522], ["O", 0.4282, 0.8985, 0.8748], ["Ti", 0.1928, 0.144, 0.5551], ["O", 0.4038, 0.6527, 0.6113], ["Ti", 0.9255, 0.1504, 0.7532], ["Ti", 0.0035, 0.0911, 0.8444], ["Al", 0.9601, 0.7814, 0.6056], ["Al", 0.6407, 0.5287, 0.7695], ["Al", 0.5956, 0.3196, 0.8558], ["O", 0.1193, 0.1343, 0.9752], ["O", 0.2731, 0.79, 0.5084], ["O", 0.5077, 0.8383, 0.5504], ["Al", 0.9522, 0.9623, 0.5409], ["O", 0.2855, 0.0211, 0.7682], ["O", 0.9361, 0.0316, 0.71], ["O", 0.6117, 0.0976, 0.9804], ["O", 0.3657, 0.3784, 0.6191], ["O", 0.9042, 0.5215, 0.7051], ["O", 0.5151, 0.4392, 0.8887], ["O", 0.8714, 0.3807, 0.467], ["Al", 0.8638, 0.5697, 0.7586], ["O", 0.6566, 0.8132, 0.8073], ["O", 0.6106, 0.5771, 0.8212], ["O", 0.3127, 0.8739, 0.595], ["O", 0.7539, 0.1196, 0.7469], ["O", 0.6221, 0.9563, 0.8956], ["O", 0.2805, 0.2519, 0.5164], ["O", 0.5485, 0.1996, 0.7372], ["Al", 0.3368, 0.4043, 0.5119], ["Al", 0.4632, 0.7937, 0.6048], ["O", 0.3592, 0.0948, 0.8602], ["Al", 0.5303, 0.8298, 0.9084], ["O", 0.9157, 0.2842, 0.728], ["O", 0.2782, 0.979, 0.9434], ["O", 0.9988, 0.8731, 0.6495], ["Ti", 0.7497, 0.1593, 0.5421], ["O", 0.6771, 0.2672, 0.8101], ["O", 0.3456, 0.3249, 0.7079], ["Ti", 0.2668, 0.9219, 0.8893], ["O", 0.7291, 0.8144, 0.5075], ["O", 0.7214, 0.3085, 0.6801], ["O", 0.8589, 0.8393, 0.7607], ["O", 0.1109, 0.8497, 0.7436], ["O", 0.1573, 0.5277, 0.6269], ["Ti", 0.3169, 0.2556, 0.6504], ["O", 0.6149, 0.6283, 0.9854], ["O", 0.0757, 0.2433, 0.571], ["O", 0.816, 0.8086, 0.8816], ["O", 0.7504, 0.3758, 0.8683], ["O", 0.8769, 0.0876, 0.5246], ["O", 0.6334, 0.8141, 0.6129], ["O", 0.9179, 0.112, 0.6276], ["O", 0.1049, 0.972, 0.8804], ["O", 0.9828, 0.3232, 0.9463], ["O", 0.3081, 0.3176, 0.896], ["O", 0.8126, 0.274, 0.5753], ["Ti", 0.9942, 0.8209, 0.7838], ["O", 0.1211, 0.1331, 0.4776], ["Ti", 0.3363, 0.9921, 0.6444], ["Ti", 0.3133, 0.2419, 0.8477], ["O", 0.4849, 0.434, 0.5009], ["O", 0.4577, 0.3009, 0.8214], ["O", 0.6207, 0.6226, 0.4723], ["Al", 0.5133, 0.5782, 0.864], ["Al", 0.1971, 0.623, 0.9203], ["Ti", 0.414, 0.9209, 0.5134], ["Ti", 0.3069, 0.5262, 0.6034], ["Ti", 0.9462, 0.2561, 0.6062], ["Al", 0.1082, 0.8335, 0.6867], ["O", 0.9987, 0.9108, 0.4906], ["O", 0.7576, 0.4553, 0.9598], ["O", 0.7739, 0.2265, 0.9329], ["O", 0.517, 0.4515, 0.7522], ["Ti", 0.2745, 0.8667, 0.7705], ["O", 0.1504, 0.1707, 0.8363], ["O", 0.7228, 0.6436, 0.7417], ["Ti", 0.1821, 0.3144, 0.7243], ["Ti", 0.6846, 0.8736, 0.5618], ["O", 0.093, 0.0041, 0.5618]]}, "structure_after_r2scan": {"lattice_angstrom": [[11.361, 0.0, 0.0], [0.0, 11.361, 0.0], [0.0, 0.0, 31.425]], "sites_fractional": [["Ge", 0.0321, 0.0127, 0.4535], ["Ge", 0.232, 0.2336, 0.4606], ["Ge", 0.9728, 0.4622, 0.4387], ["Ge", 0.2744, 0.7701, 0.4502], ["Ge", 0.5004, 0.9931, 0.436], ["Ge", 0.7655, 0.2658, 0.4486], ["Ge", 0.5215, 0.5041, 0.4543], ["Ge", 0.7126, 0.734, 0.4592], ["Ge", 0.1267, 0.3514, 0.4046], ["Ge", 0.3706, 0.1399, 0.4082], ["Ge", 0.1348, 0.8823, 0.4053], ["Ge", 0.3727, 0.6089, 0.4111], ["Ge", 0.6299, 0.3792, 0.4052], ["Ge", 0.8795, 0.117, 0.4106], ["Ge", 0.6346, 0.8627, 0.4018], ["Ge", 0.8717, 0.6381, 0.4133], ["Ge", 0.9896, 0.2414, 0.3599], ["Ge", 0.2573, 0.0068, 0.3605], ["Ge", 0.0018, 0.7528, 0.3636], ["Ge", 0.245, 0.4941, 0.3627], ["Ge", 0.5015, 0.2551, 0.3615], ["Ge", 0.7558, 0.9995, 0.3615], ["Ge", 0.4924, 0.7409, 0.3621], ["Ge", 0.7556, 0.5064, 0.3621], ["Ge", 0.125, 0.125, 0.3163], ["Ge", 0.375, 0.375, 0.3163], ["Ge", 0.125, 0.625, 0.3163], ["Ge", 0.375, 0.875, 0.3163], ["Ge", 0.625, 0.125, 0.3163], ["Ge", 0.875, 0.375, 0.3163], ["Ge", 0.625, 0.625, 0.3163], ["Ge", 0.875, 0.875, 0.3163], ["Ge", 0.0, 0.0, 0.2711], ["Ge", 0.25, 0.25, 0.2711], ["Ge", 0.0, 0.5, 0.2711], ["Ge", 0.25, 0.75, 0.2711], ["Ge", 0.5, 0.0, 0.2711], ["Ge", 0.75, 0.25, 0.2711], ["Ge", 0.5, 0.5, 0.2711], ["Ge", 0.75, 0.75, 0.2711], ["Ge", 0.125, 0.375, 0.226], ["Ge", 0.375, 0.125, 0.226], ["Ge", 0.125, 0.875, 0.226], ["Ge", 0.375, 0.625, 0.226], ["Ge", 0.625, 0.375, 0.226], ["Ge", 0.875, 0.125, 0.226], ["Ge", 0.625, 0.875, 0.226], ["Ge", 0.875, 0.625, 0.226], ["Ge", 0.0, 0.25, 0.1808], ["Ge", 0.25, 0.0, 0.1808], ["Ge", 0.0, 0.75, 0.1808], ["Ge", 0.25, 0.5, 0.1808], ["Ge", 0.5, 0.25, 0.1808], ["Ge", 0.75, 0.0, 0.1808], ["Ge", 0.5, 0.75, 0.1808], ["Ge", 0.75, 0.5, 0.1808], ["Ge", 0.125, 0.125, 0.1356], ["Ge", 0.375, 0.375, 0.1356], ["Ge", 0.125, 0.625, 0.1356], ["Ge", 0.375, 0.875, 0.1356], ["Ge", 0.625, 0.125, 0.1356], ["Ge", 0.875, 0.375, 0.1356], ["Ge", 0.625, 0.625, 0.1356], ["Ge", 0.875, 0.875, 0.1356], ["Ge", 0.9969, 0.001, 0.0876], ["Ge", 0.249, 0.2502, 0.0893], ["Ge", 0.0011, 0.4988, 0.0883], ["Ge", 0.2467, 0.7547, 0.0896], ["Ge", 0.4983, 0.9988, 0.0906], ["Ge", 0.7543, 0.2477, 0.0906], ["Ge", 0.4947, 0.5038, 0.0929], ["Ge", 0.7576, 0.7471, 0.0911], ["Ge", 0.1266, 0.3757, 0.0422], ["Ge", 0.3695, 0.1177, 0.0438], ["Ge", 0.1249, 0.8765, 0.0408], ["Ge", 0.3747, 0.6307, 0.0468], ["Ge", 0.623, 0.3776, 0.0519], ["Ge", 0.8748, 0.1295, 0.0408], ["Ge", 0.6301, 0.8731, 0.0504], ["Ge", 0.8797, 0.626, 0.0415], ["Ge", 0.0197, 0.2385, 0.9955], ["Ge", 0.2259, 0.0229, 0.9944], ["Ge", 0.0286, 0.7273, 0.9942], ["Ge", 0.2662, 0.4981, 0.0006], ["Ge", 0.4829, 0.2691, 0.0093], ["Ge", 0.732, 0.005, 0.0034], ["Ge", 0.5228, 0.7364, 0.0066], ["Ge", 0.7187, 0.5205, 0.007], ["O", 0.1393, 0.568, 0.8732], ["O", 0.1077, 0.6581, 0.692], ["Al", 0.7716, 0.93, 0.9079], ["O", 0.7971, 0.9267, 0.962], ["Al", 0.8213, 0.3284, 0.8193], ["O", 0.6999, 0.0326, 0.6676], ["O", 0.2579, 0.3933, 0.4647], ["O", 0.9134, 0.5096, 0.9034], ["O", 0.4008, 0.1027, 0.6717], ["O", 0.7768, 0.4288, 0.7759], ["O", 0.9585, 0.4121, 0.8259], ["O", 0.4231, 0.8037, 0.7704], ["Al", 0.7464, 0.776, 0.7299], ["O", 0.477, 0.8836, 0.6515], ["O", 0.0861, 0.7599, 0.5716], ["O", 0.0046, 0.7807, 0.9419], ["O", 0.3735, 0.6104, 0.8538], ["O", 0.1691, 0.2514, 0.6703], ["Ti", 0.202, 0.8536, 0.5561], ["O", 0.3062, 0.517, 0.9427], ["Ti", 0.7174, 0.6975, 0.8468], ["O", 0.5753, 0.161, 0.8846], ["O", 0.9526, 0.3665, 0.6451], ["O", 0.2274, 0.6518, 0.7817], ["O", 0.2348, 0.7546, 0.9036], ["O", 0.282, 0.2534, 0.7823], ["Al", 0.6327, 0.8886, 0.6674], ["Al", 0.6395, 0.1296, 0.7835], ["O", 0.8938, 0.9975, 0.8826], ["O", 0.4743, 0.8034, 0.9605], ["Ti", 0.9711, 0.5447, 0.8546], ["Ti", 0.4462, 0.2984, 0.7597], ["O", 0.9078, 0.1842, 0.8152], ["O", 0.6171, 0.8639, 0.7271], ["Ti", 0.876, 0.9708, 0.6652], ["O", 0.3718, 0.3746, 0.9912], ["O", 0.5905, 0.6834, 0.8905], ["Al", 0.5555, 0.8736, 0.7788], ["O", 0.7824, 0.8257, 0.678], ["Al", 0.1291, 0.5948, 0.7434], ["O", 0.0997, 0.1619, 0.7482], ["O", 0.6762, 0.0156, 0.5664], ["O", 0.6966, 0.2148, 0.4948], ["Al", 0.4054, 0.3819, 0.9311], ["Ti", 0.8336, 0.3585, 0.9247], ["O", 0.2383, 0.8992, 0.6806], ["O", 0.5621, 0.0124, 0.8081], ["Al", 0.199, 0.1175, 0.7858], ["O", 0.9425, 0.622, 0.6239], ["O", 0.0114, 0.9813, 0.8012], ["Al", 0.6262, 0.1723, 0.9376], ["Al", 0.6788, 0.1579, 0.7012], ["O", 0.2432, 0.8392, 0.8292], ["Ti", 0.0256, 0.5296, 0.6567], ["O", 0.5289, 0.0109, 0.4915], ["O", 0.8687, 0.8596, 0.5771], ["Al", 0.5108, 0.0232, 0.864], ["Ti", 0.2384, 0.6726, 0.8399], ["O", 0.2777, 0.1121, 0.6072], ["O", 0.8384, 0.6167, 0.8238], ["O", 0.303, 0.9983, 0.5311], ["Ti", 0.9854, 0.8432, 0.8897], ["O", 0.1406, 0.4453, 0.7319], ["O", 0.0236, 0.7509, 0.844], ["O", 0.1347, 0.6179, 0.9763], ["O", 0.2888, 0.4868, 0.5525], ["O", 0.997, 0.6324, 0.7697], ["O", 0.5167, 0.2742, 0.9536], ["Al", 0.8551, 0.3608, 0.6909], ["O", 0.4008, 0.8702, 0.4527], ["O", 0.4289, 0.8835, 0.8763], ["Ti", 0.2001, 0.129, 0.5563], ["O", 0.4119, 0.6359, 0.6143], ["Ti", 0.9281, 0.1347, 0.7549], ["Ti", 0.006, 0.0742, 0.8462], ["Al", 0.9658, 0.7649, 0.6065], ["Al", 0.6435, 0.5118, 0.7724], ["Al", 0.5958, 0.3032, 0.8581], ["O", 0.1204, 0.128, 0.978], ["O", 0.2765, 0.7795, 0.5079], ["O", 0.512, 0.8255, 0.5523], ["Al", 0.9569, 0.9484, 0.5413], ["O", 0.2891, 0.0052, 0.7708], ["O", 0.9391, 0.0133, 0.7121], ["O", 0.61, 0.0839, 0.983], ["O", 0.3751, 0.3606, 0.6226], ["O", 0.9059, 0.503, 0.7061], ["O", 0.5146, 0.424, 0.891], ["O", 0.8714, 0.3745, 0.4662], ["Al", 0.8652, 0.5517, 0.7592], ["O", 0.6569, 0.7963, 0.8101], ["O", 0.6122, 0.5598, 0.824], ["O", 0.3151, 0.8552, 0.5974], ["O", 0.7568, 0.1034, 0.7489], ["O", 0.6226, 0.9415, 0.8977], ["O", 0.2883, 0.2374, 0.5186], ["O", 0.5514, 0.1825, 0.7395], ["Al", 0.336, 0.3926, 0.5134], ["Al", 0.4673, 0.7784, 0.6062], ["O", 0.3592, 0.0789, 0.8623], ["Al", 0.5305, 0.8153, 0.9101], ["O", 0.9191, 0.2681, 0.7293], ["O", 0.2784, 0.9715, 0.945], ["O", 0.0033, 0.8549, 0.6512], ["Ti", 0.7547, 0.1466, 0.5431], ["O", 0.6787, 0.2495, 0.8127], ["O", 0.3483, 0.3057, 0.7103], ["Ti", 0.268, 0.9114, 0.8913], ["O", 0.7304, 0.8059, 0.508], ["O", 0.7246, 0.29, 0.6814], ["O", 0.8586, 0.8242, 0.7639], ["O", 0.1118, 0.8328, 0.7454], ["O", 0.1668, 0.5083, 0.6312], ["Ti", 0.3209, 0.2364, 0.6523], ["O", 0.6157, 0.6227, 0.9871], ["O", 0.0812, 0.2259, 0.5731], ["O", 0.8158, 0.7935, 0.8845], ["O", 0.7496, 0.359, 0.8711], ["O", 0.8839, 0.0769, 0.5267], ["O", 0.6389, 0.8001, 0.6144], ["O", 0.9221, 0.0953, 0.6299], ["O", 0.1046, 0.9588, 0.8822], ["O", 0.98, 0.3153, 0.9497], ["O", 0.3075, 0.3026, 0.8982], ["O", 0.8164, 0.2597, 0.5773], ["Ti", 0.9954, 0.8042, 0.7857], ["O", 0.1253, 0.1217, 0.4799], ["Ti", 0.3391, 0.9733, 0.6467], ["Ti", 0.3143, 0.2271, 0.8499], ["O", 0.4809, 0.4249, 0.499], ["O", 0.4589, 0.2844, 0.8239], ["O", 0.6154, 0.619, 0.473], ["Al", 0.5142, 0.5629, 0.8664], ["Al", 0.1955, 0.6143, 0.9236], ["Ti", 0.4224, 0.9091, 0.5141], ["Ti", 0.3159, 0.5083, 0.6071], ["Ti", 0.9506, 0.2381, 0.6074], ["Al", 0.1115, 0.8149, 0.6887], ["O", 0.9985, 0.9006, 0.4903], ["O", 0.7471, 0.4424, 0.9608], ["O", 0.7722, 0.212, 0.9366], ["O", 0.5201, 0.434, 0.7549], ["Ti", 0.2762, 0.851, 0.7723], ["O", 0.1517, 0.1553, 0.838], ["O", 0.7252, 0.6267, 0.7442], ["Ti", 0.1852, 0.2969, 0.7259], ["Ti", 0.6899, 0.8601, 0.5629], ["O", 0.0992, 0.988, 0.5618]]}, "definitions": "The barrier for holes is the channel's valence edge less the insulator's, and that for electrons is the insulator's conduction edge less the channel's. By our own rule, the glass's valence edge passes over one filled level for every 20 anions, which in oxides usually puts it 0.2 to 0.7 eV under the highest, and with nitrogen can put it further. Its conduction edge passes over up to as many empty levels that are spread over fewer than ten atoms.", "run_times": ["r²SCAN and HSE06 on the channel's crystal in our DFT code (8 atoms): 44 s on 16 vCPUs (Intel Xeon).", "melt, quench and vibrations of the glass with PET-MAD, 6 runs (110 atoms): 818 to 1,363 s each on 4 vCPUs (Intel Xeon).", "r²SCAN relaxation of the glass in our DFT code, 6 runs (110 atoms): 114 to 442 s each on 16 vCPUs (AMD EPYC, Intel Xeon).", "levels of the glass in our DFT code, once with HSE06 and twice with dielectric-dependent PBE0, 6 runs (110 atoms): 258 to 387 s each on 16 vCPUs (AMD EPYC, Intel Xeon).", "melt and quench of the insulator on the channel with PET-MAD, 10 runs (236 atoms): 749 to 1,516 s each on 16 vCPUs (AMD EPYC, Intel Xeon).", "r²SCAN relaxation of the stack in our DFT code, 10 runs (236 atoms): 211 to 772 s each on 16 vCPUs (AMD EPYC, Intel Xeon)."]}